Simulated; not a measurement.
{"formula": "Sc4HfZn5", "space_group": "P4/mmm", "property": "relaxed structure and formation energy", "method": {"name": "r²SCAN", "program": "dft", "known_error": "On alloys and other crystals with few anions or none in our tests, it missed measured formation enthalpies by 0.05 eV per atom and volumes by 1.5% on average. Its competing phases and elements may have used any of our builds. Put on one zero, their energies agreed within 0.13 meV per atom in nine of ten, but about one magnetic run in fifty ended in another state."}, "notes": ["A learned potential took the relaxation's first steps, and DFT finished it. No distortion of lower symmetry was looked for, except any that an order of spins or orbitals brings, so the crystal may be unstable against one.", "The values with spin–orbit coupling rest on a further run, with no atom moved. All the others leave it out.", "The hull is built from a list of measured and predicted phases of these elements, in the same method. Most of those were relaxed by a learned potential and then loosely by DFT, which in a few left the potential's cell as it was.", "In our tests the cohesive energies of 22 transition metals missed by 0.4 eV per atom on average, and a compound carries its elements' errors in proportion.", "The states at the Fermi level are averaged over about 0.1 eV.", "A label such as Sc1 counts that element's sites, in the structure's order.", "The formation energy is relative to hcp Sc (ferromagnetic in r²SCAN, unlike the real metal; the moments lower that metal by about 40 meV per Sc atom), hcp Hf and hcp Zn.", "Our list of phases has no other structure of this formula, so none was compared."], "structure": {"cell": {"a": 3.312, "c": 16.667}, "sites": [["Sc", "2g", 0, 0, 0.1982], ["Sc", "2g", 0, 0, 0.3994], ["Hf", "1a", 0, 0, 0], ["Zn", "1d", 0.5, 0.5, 0.5], ["Zn", "2h", 0.5, 0.5, 0.0981], ["Zn", "2h", 0.5, 0.5, 0.2979]], "relaxed_in": "r²SCAN", "before_relaxation": {"source": "a calculated one from the Alexandria database", "space_group": "P4/mmm", "cell": {"a": 3.334, "c": 16.742}, "sites": [["Sc", "2g", 0, 0, 0.1985], ["Sc", "2g", 0, 0, 0.3993], ["Hf", "1a", 0, 0, 0], ["Zn", "1d", 0.5, 0.5, 0.5], ["Zn", "2h", 0.5, 0.5, 0.0986], ["Zn", "2h", 0.5, 0.5, 0.2983]]}}, "values": {"formation_energy_eV_per_atom": -0.367, "energy_above_hull_meV_per_atom": 10, "cohesive_energy_eV_per_atom": 3.35, "band_gap_eV": 0.0, "states_at_fermi_level_per_eV_per_atom": 0.72, "unenhanced_sommerfeld_coefficient_mJ_per_K2_per_mol_of_atoms": 1.69, "density_g_per_cm3": 6.22, "volume_Å3_per_atom": 18.29, "magnetic_order": "none", "formation_energy_with_spin_orbit_eV_per_atom": -0.367, "band_gap_with_spin_orbit_eV": 0.0, "states_at_fermi_level_with_spin_orbit_per_eV_per_atom": 0.72, "dimensions_of_bonding": 3, "is_polar": false, "nearest_neighbours_Å": {"Hf–Zn": 2.86, "Sc–Zn": 2.87}, "neighbours": {"Sc1": "8 Zn (4 at 2.87 and 4 at 2.88 Å), 1 Hf at 3.30 Å and 5 Sc (4 at 3.31 and 1 at 3.35 Å)", "Sc2": "8 Zn (4 at 2.88 and 4 at 2.89 Å) and 6 Sc (4 at 3.31 and 2 at 3.35 Å)", "Hf": "8 Zn at 2.86 Å, 2 Sc at 3.30 Å and 4 Hf at 3.31 Å", "Zn1": "8 Sc at 2.88 Å and 6 Zn (4 at 3.31 and 2 at 3.37 Å)", "Zn2": "4 Hf at 2.86 Å, 4 Sc at 2.88 Å and 6 Zn (1 at 3.27, 4 at 3.31 and 1 at 3.33 Å)", "Zn3": "8 Sc (4 at 2.87 and 4 at 2.89 Å) and 6 Zn (4 at 3.31, 1 at 3.33 and 1 at 3.37 Å)"}, "lowest_mixture_of_other_formulas": [{"formula": "ScZn", "space_group": "Pm-3m", "share_of_atoms": 0.7, "formation_energy_eV_per_atom": -0.407, "structure_is_from": "the Materials Project"}, {"formula": "Hf2Zn", "space_group": "I4/mmm", "share_of_atoms": 0.15, "formation_energy_eV_per_atom": -0.202, "structure_is_from": "the Materials Project"}, {"formula": "ScZn2", "space_group": "P6/mmm", "share_of_atoms": 0.15, "formation_energy_eV_per_atom": -0.407, "structure_is_by_analogy": true}], "energy_above_that_mixture_meV_per_atom": 10}, "notes_on_the_results": {"notes": ["Weak moments appear on a coarse mesh of k-points, but the finest leaves only a net 0.14 μB in its cell of 10 atoms, which counts as a trace."]}, "run_times": {"relaxation_and_ground_state": ["The learned potential PET-MAD, first guess at the structure, which DFT may not use (10 atoms): 10 s on 4 vCPUs (AMD EPYC).", "r²SCAN single point, 5 runs (10 atoms): from 11 s (256 k-points, light settings) to 20 s (256 k-points, spin-polarised, light settings) on 4 vCPUs (AMD EPYC), summing to 79 s.", "r²SCAN single point, 5 runs (spin-polarised): from 14 s to 46 s (both of those: 20 atoms, 128 k-points, light settings) on 16 vCPUs (AMD EPYC), summing to 2.7 min.", "r²SCAN relaxation (10 atoms, 256 k-points, spin-polarised, 4 steps): 19 s on 16 vCPUs (AMD EPYC).", "r²SCAN single point with band energies (10 atoms, 288 k-points, bands at 141 k-points): 10 s on 16 vCPUs (AMD EPYC).", "r²SCAN single point with density of states (10 atoms, 98 k-points, 784-point k-mesh for the density of states): 18 s on 4 vCPUs (AMD EPYC).", "r²SCAN+SOC single point with density of states (10 atoms, 98 k-points, 784-point k-mesh for the density of states): 22 s on 16 vCPUs (AMD EPYC).", "Together these used 63 vCPU-minutes."]}}